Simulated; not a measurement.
{"formula": "In4Sb2S9", "space_group": "P-3c1", "property": "elastic stiffness", "method": {"name": "r²SCAN, from the stresses under strains of about 1% with the atoms relaxed, at 0 K", "program": "dft", "known_error": "In our tests of r²SCAN on semiconductors and insulators without moments, the bulk modulus was typically 6% from the measured one (167 crystals), and the shear modulus 4%, mostly too high (57)."}, "notes": ["The constants are the independent ones, in Voigt's notation, with x along a and y in the plane of a and b.", "The first three moduli are a polycrystal's, as Hill's means of Reuss's and Voigt's bounds, and they give the sound speeds and the Debye temperature. The hydrostatic bulk modulus is a single crystal's, in the limit of zero pressure. The minimum conductivity is Cahill's estimate of what vibrations alone would carry in the same solid fully disordered, at high temperature, and isn't the crystal's.", "An elastically stable crystal can still have unstable vibrations.", "The values leave out spin–orbit coupling."], "caution": "The crystal's structure or ground state is in some doubt; see the notes after the results.", "values": {"bulk_modulus_GPa": 76.3, "shear_modulus_GPa": 24.8, "young_modulus_GPa": 67.2, "poisson_ratio": 0.35, "elastically_stable": true, "elastic_constants_GPa": {"C11": 112, "C12": 64.8, "C13": 56.5, "C33": 108, "C44": 24.8, "C14": -0.6}, "density_g_per_cm3": 4.68, "hydrostatic_bulk_modulus_GPa": 76.2, "bulk_modulus_bounds_GPa": [76.2, 76.4], "shear_modulus_bounds_GPa": [24.8, 24.9], "universal_anisotropy_index": 0.02, "bulk_over_shear_modulus": 3.07, "young_moduli_along_x_y_z_GPa": [67.1, 67.1, 71.9], "linear_compressibilities_along_x_y_z_per_TPa": [4.06, 4.06, 5.01], "longitudinal_sound_speed_km_per_s": 4.84, "transverse_sound_speed_km_per_s": 2.3, "mean_sound_speed_km_per_s": 2.59, "debye_temperature_K": 270, "minimum_lattice_thermal_conductivity_W_per_m_K": 0.64}, "structure": {"cell": {"a": 6.696, "c": 18.136}, "sites": [["In", "4d", "1/3", "2/3", 0.0211], ["In", "4d", "1/3", "2/3", 0.3164], ["Sb", "4c", 0, 0, 0.1485], ["S", "6f", 0.3167, 0, 0.25], ["S", "12g", 0.035, 0.3739, 0.919]], "relaxed_in": "r²SCAN", "starting_structure": "a calculated one from the Alexandria database"}, "ground_state": {"method": "r²SCAN", "program": "dft", "energy_above_hull_meV_per_atom": 82, "magnetic_order": "none"}, "notes_on_the_results": {"notes": ["The remaining notes are on the crystal's structure and ground state.", "Without spin–orbit coupling, a narrow gap in r²SCAN of a compound of Sb, Te, Hg or Tl can be too wide as well as too narrow."]}, "run_times": {"this_property": ["r²SCAN relaxation in a fixed cell for the elastic constants (30 atoms, 36 k-points, 6 steps): 4 s on one H100 GPU.", "r²SCAN relaxation in a fixed cell for the elastic constants, 2 runs (30 atoms, 36 k-points): 25 s (6 steps) and 34 s (7 steps) on 16 vCPUs (AMD EPYC).", "r²SCAN relaxation in a fixed cell for the elastic constants, 2 runs (30 atoms, 36 k-points): 25 s (4 steps) and 1.9 min (6 steps) on 4 vCPUs (AMD EPYC).", "Together these used 25 vCPU-minutes and 4 s of an H100."]}}